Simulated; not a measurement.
{"formula": "V4MoIr5", "space_group": "P4/mmm", "property": "a calculation that gave no result", "of": {"calculation": "a Mössbauer calculation", "settings": {"element": "Ir"}}, "method": {"name": "a Mössbauer calculation, for the crystal as relaxed in r²SCAN", "program": "dft"}, "caution": "The crystal's structure or ground state is in some doubt; see the notes after the results.", "structure": {"cell": {"a": 2.756, "c": 18.363}, "sites": [["V", "2g", 0, 0, 0.2043], ["V", "2g", 0, 0, 0.4015], ["Mo", "1a", 0, 0, 0], ["Ir", "1d", 0.5, 0.5, 0.5], ["Ir", "2h", 0.5, 0.5, 0.1066], ["Ir", "2h", 0.5, 0.5, 0.3036]], "relaxed_in": "r²SCAN", "starting_structure": "a calculated one from the Alexandria database"}, "ground_state": {"method": "r²SCAN", "program": "dft", "energy_above_hull_meV_per_atom": 46, "magnetic_order": "ferromagnetic", "kind_of_order_is_decided_in_this_method": false}, "notes_on_the_results": {"notes": ["The electrons settled in another state when they were calculated again.", "The remaining notes are on the crystal's structure and ground state.", "The magnetic order is undecided, since the lowest states are too close to rank with confidence. DFT often gives a metal weak moments that the real one lacks, so this one's may not be real."]}, "run_times": {"this_calculation": ["r²SCAN single point with electric field gradients, 4 runs (10 atoms, spin-polarised, 800 eV cutoff): from 2.7 min (1,352 k-points) to 7.3 min (2,700 k-points) on 16 vCPUs (AMD EPYC), summing to 21 min."]}}